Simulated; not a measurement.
{"title": "HF turning OH into H₂O, on hydroxylated monoclinic ZrO₂(-111), with 4.5 bridging OH per nm²", "sort": "an anion's removal by an acid", "process": "chemical etching, by neutral molecules or atoms in a vacuum, with no ions, light or solvent", "equation": "*Zr + *OH + HF(g) → *Zr–F + H₂O(g)", "notation": "A star marks an atom that is bound to the rest of the solid, a dot a dangling bond, and (g) one molecule or atom in the gas.", "surface": "hydroxylated monoclinic ZrO₂(-111), with 4.5 bridging OH per nm².", "molecules": ["HF, hydrogen fluoride"], "series": [{"series": "A molecule parts over two of the surface's atoms (the proton's relay: none; the surface: hydroxylated monoclinic ZrO₂(-111), with 4.5 bridging OH per nm²; the atoms to which its halves are drawn: Zr and OH)", "what_changes": "the etchant", "here": "HF"}, {"series": "A molecule parts over two of the surface's atoms (the etchant: HF; the surface: hydroxylated monoclinic ZrO₂(-111), with 4.5 bridging OH per nm²; the atoms to which its halves are drawn: Zr and OH)", "what_changes": "the proton's relay", "here": "none"}, {"series": "A molecule parts over two of the surface's atoms (the etchant: HF; the proton's relay: none; the atoms to which its halves are drawn: a cation and OH)", "what_changes": "the surface and its site", "here": "hydroxylated monoclinic ZrO₂(-111), with 4.5 bridging OH per nm²; Zr and OH"}], "method": {"slab": "The slab was cut from the bulk crystal, with 3 trilayers, of which the lowest is held. Water was split on it, at places that were sought with the learned potential PET-MAD and ranked in r²SCAN+rVV10. Its back has the same ending, which is held too. For this record DFT relaxed all but the 45 held atoms of the slab's 126 (Zr₃₆H₁₂O₇₈), in a periodic cell of 11.97 by 12.18 Å at 114° (1.33 nm²) that is 25 Å high.", "dft": "Plane-wave PAW DFT, with a cutoff of 570 eV (around which the plane waves fade out), the Γ point alone, Gaussian smearing of 0.01 eV and a dipole correction. Each gas is one molecule in a box, at the same cutoff. Structures were converged on r²SCAN+rVV10's own forces, to 0.03 eV/Å unless a doubt says otherwise, by our optimiser, in which a learned potential only chooses the next point. Each energy is then a single point with a search for lower electronic states, magnetic ones included. The values in HSE06-D3(BJ), rev-vdW-DF2, RPBE and ωB97M-V are such single points on r²SCAN+rVV10's structures, and not those methods' own minima or saddles. RPBE has no dispersion term, so can put a state that dispersion binds, as it does a large adsorbed molecule, far too high.", "search": "Paths were searched with the potential PET-MAD (PET-MAD-S 1.6, learned from r²SCAN without spin), with D3(BJ) added. From 7 choices of reacting atoms it relaxed 165 poses with the bonds half made, tried to climb from 21 of them to saddles, and drove the bonds from 16 other starts, and found 16 paths, repeats included. The choices were of these sorts: over two bonded atoms; over two atoms that aren't bonded. One of the lowest paths was then tried in DFT. A lower path, or another reaction altogether, may exist. Any barrier between the gas and the path's start wasn't searched for in DFT. Beside those counts, a second search from 31 new starts, with another learned potential, offered DFT two further paths. The lowest product was also sought by a second search, from new starts.", "zero_point_terms": "They are harmonic, from the vibrations of 6 atoms at and around the reacting bonds, with all the others held."}, "known_errors": ["This sort of step hasn't been checked against measurements. Where 17 saddles from the same search were set against experiments, mostly for small molecules on silicon and metals, r²SCAN+rVV10's energy from the gas was off by 0.38 eV on average (70% of their mean size), and too low in 16.", "In a random 44 steps with a whole barrier, a harder search from another seed moved that by a mean 0.04 eV (3%), and lowered no highest saddle by over 0.05 eV, but in two it found only a barrier 0.3 or 0.5 eV (5 or 48%) higher. Of eight with a partial or stray path, it lowered one by 1.05 eV (75% of those barriers' mean). Of 11 with no barrier, it gave a saddle in one. ", "Energies are electronic ones, extrapolated to no smearing, with no zero-point, thermal or entropy terms and no spin–orbit coupling. They hold for this slab and coverage, and the slab's size wasn't varied for this case."], "reacting_bonds": {"mechanism_searched": "The molecule's F goes to Zr. Its H goes to OH, which leaves as H₂O.", "site_and_mechanism": "over two bonded atoms", "bonds_to_form": ["Zr97–F127", "O119–H128"], "bonds_to_break": ["F127–H128"], "bonds_free_to_break_or_stay": ["O119–Zr97", "O119–Zr103"]}, "outcome": "No barrier was found along this path. DFT followed it downhill to the reacted state. It starts 0.20 eV below the reactants apart, with the gas's nearest atom 2.6 Å from one of the surface's. The gas can also stay whole, as the adsorbed complex, and the barrier from that is unknown. The step's largest rise is from the path's end to the products apart.", "values": [{"quantity": "barrier from the path's start to its end", "definition": "No saddle was found, in r²SCAN+rVV10. The other methods didn't test that.", "eV": {"r²SCAN+rVV10": 0.0}}, {"quantity": "largest rise", "definition": "Each method's own largest rise from one state to a later one, between the reactants and the products, among the states that it calculated. In r²SCAN+rVV10 it's from the path's end to the products apart.", "eV": {"r²SCAN+rVV10": 1.27, "HSE06-D3(BJ)": 1.21, "rev-vdW-DF2": 1.11, "RPBE": 0.63, "ωB97M-V": 1.26}, "agreement": "The slab's 4 methods with dispersion span 0.16 eV, or 13% of r²SCAN+rVV10's value.", "zero_point_term_to_add_eV": {"r²SCAN+rVV10": -0.12}}, {"quantity": "adsorption energy", "definition": "The energy of the adsorbed complex less that of the reactants apart. It's negative where the gas binds, before it reacts. Only places near the reacting sites were searched.", "eV": {"r²SCAN+rVV10": -0.98, "HSE06-D3(BJ)": -0.85, "rev-vdW-DF2": -0.85, "RPBE": -0.38, "ωB97M-V": -0.9}, "agreement": "The slab's 4 methods with dispersion agree on the sign, and span 0.13 eV, or 13% of r²SCAN+rVV10's value. RPBE, without dispersion, has the same sign as r²SCAN+rVV10.", "zero_point_term_to_add_eV": {"r²SCAN+rVV10": 0.07}}, {"quantity": "reaction energy", "definition": "The energy of the products apart less that of the reactants apart. It's negative where the step releases energy. The surface after was relaxed from this path's end, and may not be in its lowest form.", "eV": {"r²SCAN+rVV10": -0.51, "HSE06-D3(BJ)": -0.53, "rev-vdW-DF2": -0.51, "RPBE": -0.7, "ωB97M-V": -0.47}, "agreement": "The slab's 4 methods with dispersion agree on the sign, and span 0.06 eV, or 12% of r²SCAN+rVV10's value. RPBE, without dispersion, has the same sign as r²SCAN+rVV10.", "zero_point_term_to_add_eV": {"r²SCAN+rVV10": -0.01}}, {"quantity": "reaction energy before anything leaves", "definition": "The energy of the path's end less that of the reactants apart.", "eV": {"r²SCAN+rVV10": -1.77, "HSE06-D3(BJ)": -1.74, "rev-vdW-DF2": -1.61, "RPBE": -1.33, "ωB97M-V": -1.73}, "agreement": "The slab's 4 methods with dispersion agree on the sign, and span 0.16 eV, or 9% of r²SCAN+rVV10's value. RPBE, without dispersion, has the same sign as r²SCAN+rVV10.", "zero_point_term_to_add_eV": {"r²SCAN+rVV10": 0.11}}, {"quantity": "desorption energy of what leaves", "definition": "The energy of the products apart less that of the path's end. It includes the surface's relaxation afterwards, and no barrier to it was searched for.", "eV": {"r²SCAN+rVV10": 1.27, "HSE06-D3(BJ)": 1.21, "rev-vdW-DF2": 1.11, "RPBE": 0.63, "ωB97M-V": 1.26}, "agreement": "The slab's 4 methods with dispersion agree on the sign, and span 0.16 eV, or 13% of r²SCAN+rVV10's value. RPBE, without dispersion, has the same sign as r²SCAN+rVV10.", "zero_point_term_to_add_eV": {"r²SCAN+rVV10": -0.12}}], "notes": ["A separate search over sites and conformers found no product of this equation alone that lies more than 0.05 eV below this path's."], "states": {"about": "All of these are r²SCAN+rVV10's, unless a key names another method. An atom's number is its place in the cell, and a bonded neighbour is any atom within about 1.3 times the sum of the covalent radii, which at a saddle can be a mere contact. Energies count from the surface before the step, with any arriving gas far away. Stiff vibrations are the harmonic ones above 1300 cm⁻¹, of the atoms around the reacting bonds alone. A slab's gap and edges are those of the whole thin slab at its k-points, surface states and underside included, so they aren't the material's own. Where a molecule has no bound empty level, its LUMO is a state of its box. The dipole is the whole cell's, and is positive where its positive end is on top.", "in_order": [{"state": "the surface before the step", "is": "a minimum", "lengths_Å": {"O119–Zr97": 2.19, "O119–Zr103": 2.36}, "stiff_vibrations_per_cm": [3777], "bonded_neighbours_Å": {"Zr97": "O110 2.08, O95 2.15, O89 2.16, O119 2.19, O107 2.20, O86 2.21, O77 2.27", "Zr103": "O82 2.07, O86 2.14, O107 2.17, O114 2.19, O117 2.22, O111 2.27, O119 2.36", "O119": "H125 0.96, Zr97 2.19, Zr103 2.36"}, "bader_charges_e": {"Zr97": 2.67, "Zr103": 2.7, "O119": -1.26}, "gap_eV": {"r²SCAN+rVV10": 4.43, "HSE06-D3(BJ)": 5.56}, "band_edges_from_the_vacuum_eV": {"r²SCAN+rVV10": {"highest_filled": -6.52, "lowest_empty": -2.09}, "HSE06-D3(BJ)": {"highest_filled": -7.22, "lowest_empty": -1.67}}, "dipole_e_Å": 0.0}, {"state": "the arriving gas", "is": "a molecule of HF", "lengths_Å": {"F127–H128": 0.92}, "stiff_vibrations_per_cm": [4095], "bonded_neighbours_Å": {"F127": "H128 0.92", "H128": "F127 0.92"}, "bader_charges_e": {"F127": -0.72, "H128": 0.72}, "homo_lumo_gap_eV": {"r²SCAN+rVV10": 9.73, "HSE06-D3(BJ)": 10.74}}, {"state": "the adsorbed complex", "is": "a minimum off the path, the lowest that was found with the gas whole, which may lie at another site", "energy_eV": -0.98, "lengths_Å": {"F127–H128": 1.02, "F127–Zr100": 2.38, "H128–O117": 1.44}, "stiff_vibrations_per_cm": [2226, 3778], "bonded_neighbours_Å": {"Zr100": "O79 2.02, O107 2.05, O113 2.11, O94 2.11, O109 2.22, O89 2.35, F127 2.38", "O117": "H123 0.96, Zr103 2.32, Zr91 2.36", "F127": "H128 1.02, Zr100 2.38", "H128": "F127 1.02"}, "bader_charges_e": {"Zr100": 2.68, "O117": -1.29, "F127": -0.79, "H128": 0.72, "sum over the atoms from the gas": -0.07}, "gap_eV": {"r²SCAN+rVV10": 4.43, "HSE06-D3(BJ)": 5.55}, "dipole_e_Å": -0.01, "other_bonds_since_the_reactants": "Zr100–F127 formed"}, {"state": "the path's start", "is": "no minimum, but the point from which DFT's free relaxation began, as the potential's search placed it", "energy_eV": -0.2, "lengths_Å": {"Zr97–F127": 4.61, "O119–H128": 2.55, "F127–H128": 0.92, "O119–Zr97": 2.22, "O119–Zr103": 2.4}}, {"state": "the path's end", "is": "a minimum", "energy_eV": -1.77, "lengths_Å": {"Zr97–F127": 2.03, "O119–H128": 0.99, "F127–H128": 1.66, "O119–Zr97": 3.64, "O119–Zr103": 2.32}, "stiff_vibrations_per_cm": [1636, 3293, 3767], "bonded_neighbours_Å": {"Zr97": "F127 2.03, O110 2.09, O89 2.12, O95 2.15, O86 2.20, O107 2.21, O77 2.32", "Zr103": "O82 2.03, O111 2.16, O86 2.17, O107 2.20, O117 2.21, O114 2.23, O119 2.32", "O119": "H125 0.97, H128 0.99, Zr103 2.32", "F127": "Zr97 2.03", "H128": "O119 0.99"}, "bader_charges_e": {"Zr97": 2.7, "Zr103": 2.71, "O119": -1.24, "F127": -0.77, "H128": 0.66}, "gap_eV": {"r²SCAN+rVV10": 4.42, "HSE06-D3(BJ)": 5.53}, "dipole_e_Å": -0.07}, {"state": "the surface after the step", "is": "a minimum", "lengths_Å": {"Zr97–F127": 1.98}, "bonded_neighbours_Å": {"Zr97": "F127 1.98, O110 2.10, O89 2.11, O95 2.13, O86 2.23, O107 2.24, O77 2.36", "Zr103": "O82 1.97, O107 2.12, O86 2.17, O111 2.19, O114 2.19, O117 2.20", "F127": "Zr97 1.98"}, "bader_charges_e": {"Zr97": 2.71, "Zr103": 2.67, "F127": -0.75}, "gap_eV": {"r²SCAN+rVV10": 4.37, "HSE06-D3(BJ)": 5.48}, "band_edges_from_the_vacuum_eV": {"r²SCAN+rVV10": {"highest_filled": -6.76, "lowest_empty": -2.4}, "HSE06-D3(BJ)": {"highest_filled": -7.47, "lowest_empty": -1.99}}, "dipole_e_Å": -0.23}, {"state": "the leaving gas", "is": "a molecule of H₂O", "lengths_Å": {"O119–H128": 0.96}, "stiff_vibrations_per_cm": [1642, 3812, 3912], "bonded_neighbours_Å": {"O119": "H128 0.96, H125 0.96", "H128": "O119 0.96"}, "bader_charges_e": {"O119": -1.14, "H128": 0.57}, "homo_lumo_gap_eV": {"r²SCAN+rVV10": 7.22, "HSE06-D3(BJ)": 7.97}}]}, "structures": {"about": "Positions in Å of the reacting groups and the atoms that hold them, with the vacuum along +z. The minima and saddles are r²SCAN+rVV10's. The slab is periodic in its plane, so two bonded atoms may be printed a cell apart.", "the path's start": "O77 7.30 1.99 12.12; O82 11.74 2.83 13.20; O86 8.99 3.65 13.41; O89 8.10 0.05 13.69; O95 6.60 3.88 14.29; Zr97 7.77 2.08 14.35; Zr103 10.63 3.54 14.79; O107 9.84 1.52 14.82; O110 5.84 1.49 14.86; O111 12.16 5.20 14.87; O114 9.64 5.46 15.12; O117 12.37 2.56 15.77; O119 8.65 3.13 16.09; H125 8.18 3.91 16.42; F127 7.83 1.84 18.95; H128 8.48 2.32 18.50", "the path's end": "O77 7.30 1.99 12.08; O82 11.79 2.82 13.18; O86 8.95 3.63 13.51; O89 8.10 0.05 13.68; O95 6.59 3.86 14.39; Zr97 7.71 2.02 14.36; Zr103 10.74 3.57 14.75; O107 9.81 1.58 14.89; O110 5.73 1.42 14.60; O111 12.17 5.19 14.84; O114 9.63 5.46 15.14; O117 12.44 2.53 15.71; O119 9.88 3.45 16.90; H125 9.47 4.32 17.04; F127 7.70 2.11 16.39; H128 9.13 2.81 16.89"}, "notes_on_the_results": {"doubts": ["Every OH bridges two Zr, whereas half of those on the like face of HfO₂ are terminal, so the two differ in their sites as well as their cation."]}, "run_times": ["search for the step's paths with the learned potential PET-MAD and D3(BJ) (128 atoms): 4,547 s on 16 vCPUs (AMD EPYC).", "starts for a second search with the learned potential PET-MAD and D3(BJ) (128 atoms): 443 s on 8 vCPUs (AMD EPYC).", "searches for saddles and their ends with a learned potential, and not DFT (128 atoms): 49 s on one shared H100.", "single points on a second search's paths with the learned potential PET-MAD and D3(BJ) (128 atoms): 162 s on 4 vCPUs (AMD EPYC).", "r²SCAN+rVV10 relaxation, with the learned potential PET-MAD choosing the steps, 10 runs (125 to 128 atoms): 40 to 94 s each on 16 vCPUs (AMD EPYC).", "r²SCAN+rVV10 single point, with a search for lower electronic states, 12 runs (125 to 128 atoms): 75 to 204 s each on 16 vCPUs (AMD EPYC, Intel Xeon).", "r²SCAN+rVV10 relaxation of a molecule in the DFT code, with the learned potential PET-MAD choosing the steps, 2 runs (2 to 3 atoms): 11 to 26 s each on 8 vCPUs (AMD EPYC).", "r²SCAN+rVV10 single point of a molecule in the DFT code, with a search for lower electronic states, 2 runs (2 to 3 atoms): 17 to 23 s each on 8 vCPUs (AMD EPYC).", "r²SCAN+rVV10 search for saddles and their ends in the DFT code, with the learned potential PET-MAD choosing the steps (128 atoms): 243 s on 16 vCPUs (AMD EPYC).", "search for the lowest product with the learned potential PET-MAD and D3(BJ) (128 atoms): 280 s on 16 vCPUs (Intel Xeon).", "first guesses at the step's saddles with the learned potential PET-MAD and D3(BJ) (128 atoms): 338 s on 16 vCPUs (Intel Xeon).", "relaxations with a learned potential, and not DFT (125 atoms): 16 s on one shared H100.", "checks of the proposed structures with the learned potential PET-MAD and D3(BJ) (128 atoms): 40 s on 8 vCPUs (AMD EPYC).", "relaxations with the learned potential PET-MAD and D3(BJ) (125 atoms): 86 s on 8 vCPUs (Intel Xeon).", "rev-vdW-DF2 single point of a molecule in the DFT code, with a search for lower electronic states, 2 runs (2 to 3 atoms): 9 to 22 s each on 8 vCPUs (AMD EPYC).", "RPBE single point of a molecule in the DFT code, with a search for lower electronic states, 2 runs (2 to 3 atoms): 6 to 10 s each on 8 vCPUs (AMD EPYC).", "HSE06-D3(BJ) single point of a molecule in the DFT code, with a search for lower electronic states, 2 runs (2 to 3 atoms): 12 to 19 s each on 8 vCPUs (AMD EPYC).", "ωB97M-V single point of a molecule in the DFT code, with a search for lower electronic states, 2 runs (2 to 3 atoms): 30 to 59 s each on 8 vCPUs (AMD EPYC).", "rev-vdW-DF2 single point, with a search for lower electronic states (126 atoms): 64 s on 16 vCPUs (AMD EPYC).", "RPBE single point, with a search for lower electronic states (126 atoms): 46 s on 16 vCPUs (AMD EPYC).", "HSE06-D3(BJ) single point, with a search for lower electronic states (126 atoms): 19 s on one H200.", "ωB97M-V single point, with a search for lower electronic states (126 atoms): 46 s on one H200.", "rev-vdW-DF2 single points on 3 structures in the DFT code, with a search for lower electronic states (128 atoms): 189 s on 16 vCPUs (AMD EPYC).", "RPBE single points on 3 structures in the DFT code, with a search for lower electronic states (128 atoms): 200 s on 16 vCPUs (AMD EPYC).", "HSE06-D3(BJ) single points on 3 structures in the DFT code, with a search for lower electronic states (128 atoms): 51 s on one H200.", "ωB97M-V single points on 3 structures in the DFT code, with a search for lower electronic states (128 atoms): 129 s on one H200.", "r²SCAN+rVV10 force constants by finite differences in the DFT code, 4 runs (125 to 128 atoms): 203 to 481 s each on 16 vCPUs (AMD EPYC).", "r²SCAN+rVV10 force constants by finite differences in the DFT code, 2 runs (2 to 3 atoms): 25 to 63 s each on 8 vCPUs (AMD EPYC)."]}